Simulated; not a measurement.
{"formula": "Zr4InC2Bi", "space_group": "P-6m2", "property": "relaxed structure and formation energy", "method": {"name": "r²SCAN", "program": "dft", "known_error": "On alloys and other crystals with few anions or none in our tests, it missed measured formation enthalpies by 0.05 eV per atom and volumes by 1.5% on average. Its competing phases and elements may have used any of our builds. Put on one zero, their energies agreed within 0.13 meV per atom in nine of ten, but about one magnetic run in fifty ended in another state."}, "notes": ["A learned potential took the relaxation's first steps, and DFT finished it. No distortion of lower symmetry was looked for, except any that an order of spins or orbitals brings, so the crystal may be unstable against one.", "The values with spin–orbit coupling rest on a further run, with no atom moved. All the others leave it out.", "The hull is built from a list of measured and predicted phases of these elements, in the same method. Most of those were relaxed by a learned potential and then loosely by DFT, which in a few left the potential's cell as it was.", "In our tests the cohesive energies of 22 transition metals missed by 0.4 eV per atom on average, and a compound carries its elements' errors in proportion.", "Without spin–orbit coupling, which lowers free atoms of Tl, Pb, Bi and Po, the cohesive energy is too high.", "The states at the Fermi level are averaged over about 0.1 eV.", "A label such as Zr1 counts that element's sites, in the structure's order.", "Our list of phases has no other structure of this formula, so none was compared."], "structure": {"cell": {"a": 3.411, "c": 14.766}, "sites": [["Zr", "2g", 0, 0, 0.3344], ["Zr", "2h", "1/3", "2/3", 0.169], ["In", "1a", 0, 0, 0], ["C", "2i", "2/3", "1/3", 0.2517], ["Bi", "1d", "1/3", "2/3", 0.5]], "relaxed_in": "r²SCAN", "before_relaxation": {"source": "a calculated one from the Open Quantum Materials Database", "space_group": "P-6m2", "cell": {"a": 3.417, "c": 14.862}, "sites": [["Zr", "2g", 0, 0, 0.3332], ["Zr", "2h", "1/3", "2/3", 0.1684], ["In", "1a", 0, 0, 0], ["C", "2i", "2/3", "1/3", 0.2505], ["Bi", "1d", "1/3", "2/3", 0.5]]}}, "values": {"formation_energy_eV_per_atom": -0.79, "energy_above_hull_meV_per_atom": 17, "cohesive_energy_eV_per_atom": 6.12, "band_gap_eV": 0.0, "states_at_fermi_level_per_eV_per_atom": 0.27, "unenhanced_sommerfeld_coefficient_mJ_per_K2_per_mol_of_atoms": 0.63, "density_g_per_cm3": 7.96, "volume_Å3_per_atom": 18.6, "magnetic_order": "none", "formation_energy_with_spin_orbit_eV_per_atom": -0.783, "band_gap_with_spin_orbit_eV": 0.0, "states_at_fermi_level_with_spin_orbit_per_eV_per_atom": 0.28, "dimensions_of_bonding": 3, "is_polar": false, "nearest_neighbours_Å": {"Zr–C": 2.32, "Zr–Bi": 3.14, "Zr–In": 3.18}, "neighbours": {"Zr1": "3 C at 2.32 Å, 9 Zr (3 at 3.14 and 6 at 3.41 Å) and 3 Bi at 3.14 Å", "Zr2": "3 C at 2.32 Å, 9 Zr (3 at 3.14 and 6 at 3.41 Å) and 3 In at 3.18 Å", "In": "6 Zr at 3.18 Å and 6 In at 3.41 Å [anticuboctahedron]", "C": "6 Zr at 2.32 Å [CZr₆ octahedron, angles 85 to 95°]", "Bi": "6 Zr at 3.14 Å and 6 Bi at 3.41 Å [anticuboctahedron]"}, "lowest_mixture_of_other_formulas": [{"formula": "Zr3InC2", "space_group": "P6_3/mmc", "share_of_atoms": 0.75, "formation_energy_eV_per_atom": -0.916, "structure_is_from": "Alexandria"}, {"formula": "ZrBi", "space_group": "Cmcm", "share_of_atoms": 0.25, "formation_energy_eV_per_atom": -0.477, "structure_is_from": "the Materials Project"}], "energy_above_that_mixture_meV_per_atom": 17}, "notes_on_the_results": {"notes": ["Through its 3 C, each Zr shares edges with 3 Zr, and corners with 9 Zr (Zr–C–Zr 95 to 180°). That count leaves out In and Bi.", "The formation energy is relative to ω-Zr (lower in r²SCAN than its usual form), tetragonal In, graphite and rhombohedral Bi.", "No lower state came from starting with parallel spins.", "Its electrons could fill whole bands, but these overlap the next by at least 1.47 eV."]}, "run_times": {"relaxation_and_ground_state": ["The learned potential PET-MAD, first guess at the structure, which DFT may not use (8 atoms): 11 s on 4 vCPUs (AMD EPYC).", "r²SCAN single point, 5 runs (8 atoms): from 9 s (300 k-points, light settings) to 21 s (900 k-points) on 4 vCPUs (AMD EPYC), summing to 68 s.", "r²SCAN relaxation (8 atoms, 363 k-points, 5 steps): 19 s on 4 vCPUs (AMD EPYC).", "r²SCAN relaxation (8 atoms, 900 k-points, 4 steps): 11 s on 16 vCPUs (AMD EPYC).", "r²SCAN single point with band energies (8 atoms, 432 k-points, bands at 144 k-points): 26 s on 4 vCPUs (AMD EPYC).", "r²SCAN single point with density of states (8 atoms, 162 k-points, 1,296-point k-mesh for the density of states): 18 s on 4 vCPUs (AMD EPYC).", "r²SCAN+SOC single point with density of states (8 atoms, 162 k-points, 1,296-point k-mesh for the density of states): 19 s on 16 vCPUs (AMD EPYC).", "Together these used 17 vCPU-minutes."]}}